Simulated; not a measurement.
{"formula": "Ta2WMo3", "space_group": "Cmmm", "property": "relaxed structure and formation energy", "method": {"name": "r²SCAN", "program": "dft", "known_error": "On alloys and other crystals with few anions or none in our tests, it missed measured formation enthalpies by 0.05 eV per atom and volumes by 1.5% on average. Its competing phases and elements may have used any of our builds. Put on one zero, their energies agreed within 0.13 meV per atom in nine of ten, but about one magnetic run in fifty ended in another state."}, "notes": ["A learned potential took the relaxation's first steps, and DFT finished it. No distortion of lower symmetry was looked for, except any that an order of spins or orbitals brings, so the crystal may be unstable against one.", "The values with spin–orbit coupling rest on a further run, with no atom moved. All the others leave it out.", "The hull is built from a list of measured and predicted phases of these elements, in the same method. Most of those were relaxed by a learned potential and then loosely by DFT, which in a few left the potential's cell as it was.", "In our tests the cohesive energies of 22 transition metals missed by 0.4 eV per atom on average, and a compound carries its elements' errors in proportion.", "The states at the Fermi level are averaged over about 0.1 eV.", "A label such as Ta1 counts that element's sites, in the structure's order.", "The formation energy is relative to bcc Ta, bcc W and bcc Mo.", "Our list of phases has no other structure of this formula, so none was compared."], "structure": {"cell": {"a": 4.52, "b": 13.562, "c": 6.397}, "sites": [["Ta", "2a", 0, 0, 0], ["Ta", "2d", 0, 0, 0.5], ["Ta", "4i", 0, 0.3331, 0], ["W", "4j", 0, 0.3333, 0.5], ["Mo", "4l", 0, 0.5, 0.2529], ["Mo", "8n", 0, 0.1679, 0.254]], "relaxed_in": "r²SCAN", "before_relaxation": {"source": "a calculated one from the Alexandria database", "space_group": "Cmmm", "cell": {"a": 4.536, "b": 13.612, "c": 6.428}, "sites": [["Ta", "2a", 0, 0, 0], ["Ta", "2d", 0, 0, 0.5], ["Ta", "4i", 0, 0.3331, 0], ["W", "4j", 0, 0.3333, 0.5], ["Mo", "4l", 0, 0.5, 0.2528], ["Mo", "8n", 0, 0.1678, 0.2538]]}}, "values": {"formation_energy_eV_per_atom": -0.169, "energy_above_hull_meV_per_atom": 4, "cohesive_energy_eV_per_atom": 6.96, "band_gap_eV": 0.0, "states_at_fermi_level_per_eV_per_atom": 0.46, "unenhanced_sommerfeld_coefficient_mJ_per_K2_per_mol_of_atoms": 1.08, "density_g_per_cm3": 14.12, "volume_Å3_per_atom": 16.34, "magnetic_order": "none", "formation_energy_with_spin_orbit_eV_per_atom": -0.172, "band_gap_with_spin_orbit_eV": 0.0, "states_at_fermi_level_with_spin_orbit_per_eV_per_atom": 0.45, "dimensions_of_bonding": 3, "is_polar": false, "nearest_neighbours_Å": {"W–Mo": 2.74, "Ta–Mo": 2.76}, "neighbours": {"Ta1": "8 Mo (4 at 2.78 and 4 at 2.80 Å) and 6 Ta at 3.20 Å", "Ta2": "8 Mo (4 at 2.76 and 4 at 2.77 Å), 4 W at 3.20 Å and 2 Ta at 3.20 Å", "Ta3": "8 Mo (2 at 2.77 and 6 at 2.78 Å), 4 Ta (2 at 3.19 and 2 at 3.20 Å) and 2 W at 3.20 Å", "W": "8 Mo (2 at 2.74, 4 at 2.75 and 2 at 2.76 Å), 2 W at 3.20 Å and 4 Ta at 3.20 Å", "Mo1": "6 Ta (2 at 2.76 and 4 at 2.78 Å), 2 W at 2.76 Å and 6 Mo (1 at 3.16, 4 at 3.21 and 1 at 3.24 Å)", "Mo2": "3 W (1 at 2.74 and 2 at 2.75 Å), 5 Ta (2 at 2.77, 2 at 2.78 and 1 at 2.80 Å) and 6 Mo at 3.15 to 3.25 Å"}, "lowest_mixture_of_other_formulas": [{"formula": "Ta3W2Mo3", "space_group": "Immm", "share_of_atoms": 0.444, "formation_energy_eV_per_atom": -0.181, "structure_is_by_analogy": true}, {"formula": "TaMo2", "space_group": "I4/mmm", "share_of_atoms": 0.389, "formation_energy_eV_per_atom": -0.182, "structure_is_from": "OQMD"}, {"formula": "Ta2W3Mo4", "space_group": "P-3m1", "share_of_atoms": 0.167, "formation_energy_eV_per_atom": -0.131, "structure_is_from": "Alexandria"}], "energy_above_that_mixture_meV_per_atom": 4}, "notes_on_the_results": {"notes": ["The relaxed crystal is itself among the listed phases, one from Alexandria.", "No lower state came from starting with parallel spins."]}, "run_times": {"relaxation_and_ground_state": ["The learned potential PET-MAD, first guess at the structure, which DFT may not use (12 atoms): 17 s on 4 vCPUs (AMD EPYC).", "r²SCAN single point, 5 runs (12 atoms): from 12 s (160 k-points, light settings) to 32 s (432 k-points) on 4 vCPUs (AMD EPYC), summing to 1.8 min.", "r²SCAN relaxation (12 atoms, 192 k-points, 5 steps): 10 s on 16 vCPUs (AMD EPYC).", "r²SCAN single point with band energies (12 atoms, 216 k-points, bands at 214 k-points): 13 s on 16 vCPUs (AMD EPYC).", "r²SCAN single point with density of states (12 atoms, 135 k-points, 1,080-point k-mesh for the density of states): 10 s on 16 vCPUs (AMD EPYC).", "r²SCAN+SOC single point with density of states (12 atoms, 135 k-points, 1,080-point k-mesh for the density of states): 42 s on 16 vCPUs (AMD EPYC).", "Together these used 28 vCPU-minutes."]}}